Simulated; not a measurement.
{"formula": "BaPdP", "space_group": "P2_13", "property": "Bader charges", "method": {"name": "r²SCAN, with Bader's analysis of the density", "program": "our DFT code", "known_error": "In our tests on over 100 crystals, our DFT code's and VASP's mean charges of an element differed by 0.01 e in the median, and by about 0.3 e at most, in perchlorates, where our DFT code's match a calculation with all the electrons."}, "notes": ["A Bader charge is not an oxidation state: in a salt it's usually smaller, and in an alloy it also counts how the atoms share the space.", "Our own script averages the atoms' charges, and gives any maximum of the density on a bond between two like atoms of a non-metal or metalloid to those atoms.", "Electrons between the atoms, as in an electride, count as an atom's unless the density has a maximum there."], "structure": {"cell": {"a": 6.601}, "sites": [["Ba", "4a", 0.1112, 0.1112, 0.1112], ["Pd", "4a", 0.4009, 0.4009, 0.4009], ["P", "4a", 0.8326, 0.8326, 0.8326]], "relaxed_in": "r²SCAN", "starting_structure": "a calculated one from the Open Quantum Materials Database"}, "values": {"mean_charges_e": {"Ba": 1.28, "Pd": -0.48, "P": -0.8}, "mean_basin_volumes_Å3": {"Ba": 26.4, "Pd": 22.8, "P": 22.7}}, "ground_state": {"method": "r²SCAN", "program": "our DFT code", "energy_above_hull_meV_per_atom": 0, "magnetic_order": "none"}, "run_times": {"this_property": ["Our DFT code, r²SCAN single point with Bader charges (12 atoms, 432 k-points): 35 s on 4 vCPUs (AMD EPYC)."]}}